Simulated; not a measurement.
{"formula": "Ba2MgAsP", "space_group": "Cmc2_1", "property": "Raman spectrum", "method": {"name": "harmonic modes at Γ, from force constants by displacements in r²SCAN+rVV10, and Born charges and Raman tensors by perturbation theory in r²SCAN, with Placzek's formula for a powder's areas at 532 nm and 300 K, off resonance", "program": "The DFT code, with our own scripts for the modes, their symmetries and their areas", "known_error": "In our tests on 40 insulators, half of 110 measured Raman lines were met within 1.4%, and nine in ten within 7%; the line of largest area was the one that is measured strongest in 8 of 10 crystals (whose spectra we took from memory), and no efficiency was set against a measured one."}, "notes": ["Strongest means of largest area. Widths aren't calculated, and a narrow line may stand taller.", "Only a few kinds of bond are examined in naming a mode's motion, so it may also stretch others.", "Stability away from Γ wasn't calculated.", "The remaining notes are on the crystal's structure and ground state.", "The gap in r²SCAN+rVV10 is typically 20 to 30% too narrow, by our tests."], "caution": "Some of these results are doubtful; see the notes after them.", "values": {"lines_allowed_by_symmetry": 27, "strongest_line_cm-1": 85, "strongest_line_percent_of_area": 36, "strongest_line_efficiency_1e-9_per_cm_per_sr": 1200, "total_efficiency_1e-9_per_cm_per_sr": 3300, "lines": [{"frequency_cm-1": 59, "symmetry": "A2", "area_percent_of_strongest": 6, "kinetic_energy_and_motion": "Ba 93%"}, {"frequency_cm-1": 62, "symmetry": "B1", "area_percent_of_strongest": 5, "kinetic_energy_and_motion": "Ba 96%"}, {"frequency_cm-1": 70, "symmetry": "A1", "area_percent_of_strongest": 6, "kinetic_energy_and_motion": "Ba 78%, As 15%"}, {"frequency_cm-1": 70, "symmetry": "B2", "area_percent_of_strongest": 2, "kinetic_energy_and_motion": "Ba 76%, As 16%"}, {"frequency_cm-1": 78, "symmetry": "A1", "area_percent_of_strongest": 14, "kinetic_energy_and_motion": "Ba 89%"}, {"frequency_cm-1": 81, "symmetry": "A2", "area_percent_of_strongest": 23, "kinetic_energy_and_motion": "Ba 95%"}, {"frequency_cm-1": 85, "symmetry": "A1", "area_percent_of_strongest": 100, "kinetic_energy_and_motion": "Ba 91%"}, {"frequency_cm-1": 102, "symmetry": "B2", "area_percent_of_strongest": "<1", "kinetic_energy_and_motion": "Ba 82%"}, {"frequency_cm-1": 111, "symmetry": "A2", "area_percent_of_strongest": 7, "kinetic_energy_and_motion": "As 78%"}, {"frequency_cm-1": 114, "symmetry": "B2", "area_percent_of_strongest": 6, "kinetic_energy_and_motion": "Ba 63%, As 31%"}, {"frequency_cm-1": 115, "symmetry": "B2", "area_percent_of_strongest": 10, "kinetic_energy_and_motion": "Ba 64%, As 25%"}, {"frequency_cm-1": 117, "symmetry": "B1", "area_percent_of_strongest": 11, "kinetic_energy_and_motion": "As 67%, Ba 26%"}, {"frequency_cm-1": 123, "symmetry": "A1", "area_percent_of_strongest": 25, "kinetic_energy_and_motion": "As 67%, Ba 27%"}, {"frequency_cm-1": 146, "symmetry": "A1", "area_percent_of_strongest": 2, "kinetic_energy_and_motion": "As 38%, Mg 29%, Ba 28%"}, {"frequency_cm-1": 154, "symmetry": "B2", "area_percent_of_strongest": 5, "kinetic_energy_and_motion": "As 70%, Ba 29%"}, {"frequency_cm-1": 157, "symmetry": "A1", "area_percent_of_strongest": 16, "kinetic_energy_and_motion": "Mg 38%, As 32%, P 22%"}, {"frequency_cm-1": 185, "symmetry": "B1", "area_percent_of_strongest": 3, "kinetic_energy_and_motion": "P 88%"}, {"frequency_cm-1": 190, "symmetry": "A2", "area_percent_of_strongest": 1, "kinetic_energy_and_motion": "P 99%"}, {"frequency_cm-1": 190, "symmetry": "B2", "area_percent_of_strongest": 3, "kinetic_energy_and_motion": "Mg 43%, P 40%"}, {"frequency_cm-1": 197, "symmetry": "A1", "area_percent_of_strongest": 9, "kinetic_energy_and_motion": "P 63%, Mg 28%; stretches Mg–P"}, {"frequency_cm-1": 203, "symmetry": "A1", "area_percent_of_strongest": 6, "kinetic_energy_and_motion": "P 85%"}, {"frequency_cm-1": 211, "symmetry": "B2", "area_percent_of_strongest": 1, "kinetic_energy_and_motion": "Mg 42%, P 37%; stretches Mg–P"}, {"frequency_cm-1": 243, "symmetry": "B2", "area_percent_of_strongest": 5, "kinetic_energy_and_motion": "P 91%; stretches Mg–P"}, {"frequency_cm-1": 254, "symmetry": "B2", "area_percent_of_strongest": 2, "kinetic_energy_and_motion": "Mg 81%, P 15%; stretches Mg–P and Mg–As"}, {"frequency_cm-1": 262, "symmetry": "A2", "area_percent_of_strongest": "<1", "kinetic_energy_and_motion": "Mg 88%; stretches Mg–As"}, {"frequency_cm-1": 262, "symmetry": "B1", "area_percent_of_strongest": 1, "kinetic_energy_and_motion": "Mg 86%; stretches Mg–As"}, {"frequency_cm-1": 263, "symmetry": "A1", "area_percent_of_strongest": 6, "kinetic_energy_and_motion": "Mg 82%"}], "optical_modes_by_where_symmetry_allows_them": {"Raman": "5A2", "Raman and infrared": "9A1 + 4B1 + 9B2"}, "mean_electronic_permittivity": 7.78}, "structure": {"cell": {"a": 4.539, "b": 17.186, "c": 7.99}, "sites": [["Ba", "4a", 0, 0.0417, 0], ["Ba", "4a", 0, 0.2008, 0.3191], ["Mg", "4a", 0, 0.4087, 0.1383], ["As", "4a", 0, 0.1686, 0.7116], ["P", "4a", 0, 0.4466, 0.8044]], "relaxed_in": "r²SCAN+rVV10", "starting_structure": "a calculated one, made by putting other elements into a structure from the Materials Project or the Crystallography Open Database and relaxing it with the learned potential PET-OMat"}, "ground_state": {"method": "r²SCAN+rVV10", "program": "dft", "energy_above_hull_meV_per_atom": 9, "magnetic_order": "none"}, "notes_on_the_results": {"notes": ["In the vibration at 85 cm⁻¹, with the largest move of an atom taken as 0.1 Å, the first-order changes of length include +0.02 Å for Mg–As (2.69 Å long), +0.01 to +0.03 Å for Mg–P (2.75 to 2.82 Å long, and changing most at 2.75), −0.07 to 0.00 Å for Ba–As (3.17 to 3.31 Å long, and changing most at 3.17) and −0.02 to +0.04 Å for Ba–P (3.20 to 3.40 Å long, and changing most at 3.33).", "For the three strongest lines, the sites with at least 15% of the kinetic energy are: Ba1 (48%) and Ba2 (44%) in the A1 line at 85 cm⁻¹; As (67%) and Ba2 (26%) in the A1 line at 123 cm⁻¹; Ba1 (94%) in the A2 line at 81 cm⁻¹. An element's sites are numbered in the structure's order.", "With a least direct gap of only 1.50 eV in r²SCAN+rVV10, the Raman strengths are rough, and in our test a gap of 1.2 eV gave ZnO the wrong strongest line. They grow fast as a gap narrows, so any error in the gap shows in them, and a laser of 2.33 eV that is near the real gap, or above it, gives other strengths, by resonance.", "Polar modes are given at their transverse frequencies, with only the Raman area that is scattered within about 15 cm⁻¹ of those. Their longitudinal and oblique waves scatter at other frequencies, up to 297 cm⁻¹, and are left out of the lines, the total and the shares."]}, "run_times": {"this_property": ["r²SCAN+rVV10 finite-difference Γ-point phonons with their ground state (10 atoms, 48 k-points): 72 s on 16 vCPUs (Intel Xeon).", "r²SCAN DFPT permittivity and Born charges with their ground state (10 atoms, 48 k-points, 384-point k-mesh for the density and further k-points of its own for the field's response): 4.9 min on 4 vCPUs (Intel Xeon 6975P-C).", "r²SCAN DFPT Raman tensors and χ⁽²⁾ with their ground state (10 atoms, 75 k-points, 726-point k-mesh for the density and further k-points of its own for the field's response): 4.5 min on 16 vCPUs (AMD EPYC).", "Together these used 1.9 vCPU-hours."]}}